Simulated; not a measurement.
{"formula": "Ca2Cu4AlSi3", "space_group": "P-4m2", "property": "optical response and colour of a metal", "method": {"name": "r²SCAN", "program": "dft", "known_error": "In our tests on 21 metals, its reflectance near 633 nm missed the measured one by 4 percentage points in the median, but by 19 to 28 in copper, TiN and AuAl₂, and in an earlier test by 38 in VN."}, "notes": ["The spectrum is that of independent particles, without local fields or spin–orbit coupling. The free electrons' damping isn't calculated, but taken as 0.1 eV. The transitions between bands are smeared by 0.1 eV, and their lifetimes, which would smooth peaks and dips, are left out.", "A reflectance is a flat surface's at normal incidence, and the colour is that of its mirror reflection in daylight. They and ε are means over polarisations. The film is free-standing and has that mean ε, and the sunlight is AM1.5G. The sphere is far smaller than the wavelength, and a value for a range is a mean over photon energy. The dip is the lowest clear local minimum from 390 to 750 nm, and its place is only rough.", "r²SCAN puts the filled d bands of Cu too high, so any transitions from them begin too low, in a true metal by some tenths of an eV.", "The lowest plasmon is taken as the first energy at which ε₁ rises through zero with an ε₂ under 2, or under 5 if that zero is sharp. The strongest peak of energy loss can lie far higher. Over 8 eV ε₁ often grazes zero, so the plasmon can be many eV wide, and another zero could have counted. Its energy hasn't been tested against measurement."], "structure": {"cell": {"a": 3.999, "c": 10.161}, "sites": [["Ca", "2g", 0, 0.5, 0.242], ["Cu", "1a", 0, 0, 0], ["Cu", "1b", 0.5, 0.5, 0], ["Cu", "2g", 0, 0.5, 0.6388], ["Al", "1c", 0.5, 0.5, 0.5], ["Si", "1d", 0, 0, 0.5], ["Si", "2g", 0, 0.5, 0.8719]], "relaxed_in": "r²SCAN", "starting_structure": "a calculated one from the Alexandria database"}, "values": {"unscreened_plasma_energy_of_free_electrons_eV": 5.83, "least_unscreened_plasma_energy_over_polarisations_eV": 5.77, "polarisation_of_plasmon_and_onset": "none, as they are those of the mean ε", "lowest_plasmon_eV": 15.15, "interband_onset_eV": null, "reflectance_percent": {"450 nm": 39, "550 nm": 46, "633 nm": 53, "650 nm": 55}, "permittivity_at_633_nm": {"ε1": -4.0, "ε2": 9.7}, "dip_in_reflectance": {"wavelength_nm": 460, "reflectance_percent": 39}, "interband_ε2": {"0.5 eV": 53, "0.75 eV": 30, "1 eV": 16, "1.25 eV": 15, "1.5 eV": 11, "2 eV": 9.1, "3 eV": 11, "5 eV": 7.3}, "plasmonic_quality_−ε1/ε2_at_633_nm": 0.41, "colour_CIELAB": {"L*": 74, "a*": 1, "b*": 8, "C*": 8}, "sunlight_absorbed_by_an_opaque_piece_percent": 37, "daylight_through_a_10_nm_film_percent": 40, "width_of_hyperbolic_range_eV": 0.0, "absorption_of_a_small_sphere_in_water_um2_per_um3": {"400 to 700 nm": 24, "700 to 1350 nm": 6.6}, "mean_interband_ε2_from_800_to_2500_nm": 22}, "ground_state": {"method": "r²SCAN", "program": "dft", "energy_above_hull_meV_per_atom": 25, "magnetic_order": "none"}, "notes_on_the_results": {"notes": ["The free electrons' plasma energy is 5.83 eV (5.9 across c and 5.8 along c). The mean ε₁ first rises through zero at 2.21 eV, but with an ε₂ of 9.4 that is too damped to count as a plasmon. The lowest zero that is sharp, or has little loss, is the plasmon at 15.15 eV.", "Up to 8 eV, the mean ε₂ of the transitions between bands has a local peak of 11 at 3.9 eV. It is already over 1 at 0.3 eV, the lowest energy that is looked at, so no onset is given. A clear window, in which it stays under 1 just above the plasmon, is looked for only where the plasmon lies under 5 eV.", "At 633 nm, by axis, ε is −2.5 + 10i across c and −6.9 + 8.0i along c. Depending on the polarisation, it reflects 49% across c and 62% along c, a contrast of 14 points by the unrounded values.", "Between 0.5 and 5 eV, a small sphere of it in water absorbs with its most prominent peak at 2.48 eV, where its cross-section for each volume is 28 μm² per μm³ and ε is −1.5 + 4.7i for the polarisation that absorbs most. By 5 eV that cross-section has risen further, to 74. The sphere's plasmon needs ε₁ near −3.5 and a small ε₂.", "From 3.03 eV to 4.14 eV, ε₁ is negative for one polarisation and positive for another, and that is the widest of several such stretches. But to count as hyperbolic it has to be larger in size than ε₂ in both, and no such range is 0.05 eV wide. Within that stretch it comes nearest at 3.93 eV, where ε is −2.5 + 11i across c and 2.5 + 12i along c."]}, "run_times": {"this_property": ["r²SCAN single point with independent-particle optics (10 atoms, 384 k-points, 192-point k-mesh for the optics, 117 bands, k·p interpolation between the k-points): 91 s on 4 vCPUs (AMD EPYC)."]}}